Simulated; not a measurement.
{"formula": "Cd(H2PO3)2·H2O", "space_group": "P-1", "property": "surface energy and band edges", "of": {"face": "(0 1 0)", "termination": "H, with O at 0.20 Å beneath it as cut"}, "method": {"name": "r²SCAN+rVV10 on a slab, with HSE06 for the band edges that are marked so", "program": "dft", "known_error": "In our tests on ten faces, ionisation energies were on average 0.4 eV off in HSE06 and 0.8 in r²SCAN, and up to 1.1 and 1.7 too low (MgO), and seven faces' affinities 0.3 and 0.4 eV off on average, and up to 0.9 and 1.2; the surface energy is untested."}, "notes": ["The band edges are the crystal's own, and leave out the face's states in the gap.", "Layers, chains or molecules can stay where the learned potential left them, with forces under the limit, so the outer atoms' moves are unsure.", "The cut breaks 4.0 Cd–O (2.25 Å) bonds per nm², for the two new faces together.", "The slab is bare and stoichiometric. A learned potential (PET-OMat) chose its cut and starting positions, from which r²SCAN+rVV10 relaxed it, with its middle held. A reconstruction may have been missed.", "The remaining notes are on the crystal's structure and ground state.", "The gap in r²SCAN+rVV10 is typically 20 to 30% too narrow, by our tests."], "structure": {"cell": {"a": 6.739, "b": 7.369, "c": 7.902, "alpha": 113.59, "beta": 111, "gamma": 94.9}, "sites": [["Cd", "2i", 0.0706, 0.2651, 0.3712], ["H", "2i", 0.1368, 0.8435, 0.0646], ["H", "2i", 0.1357, 0.4377, 0.9404], ["H", "2i", 0.31, 0.7698, 0.9758], ["H", "2i", 0.3714, 0.9501, 0.5994], ["H", "2i", 0.3944, 0.2551, 0.1264], ["H", "2i", 0.4841, 0.3104, 0.6987], ["P", "2i", 0.188, 0.2582, 0.8401], ["P", "2i", 0.3888, 0.7477, 0.5311], ["O", "2i", -0.0018, 0.0799, 0.7678], ["O", "2i", 0.1577, 0.7758, 0.9397], ["O", "2i", 0.1908, 0.6217, 0.5213], ["O", "2i", 0.2508, 0.2716, 0.6788], ["O", "2i", 0.3686, 0.6744, 0.3094], ["O", "2i", 0.3888, 0.2529, 0.3262], ["O", "2i", 0.4083, 0.2571, 0.0043]], "relaxed_in": "r²SCAN+rVV10", "starting_structure": "a measured one from the Crystallography Open Database", "slab": {"atoms": 96, "thickness_A": 19.5, "surface_cell": {"a": 6.74, "b": 7.9, "gamma": 69.0}}}, "values": {"surface_energy_J_per_m2": 0.31, "ionisation_energy_eV": 8.14, "electron_affinity_eV": 2.38, "ionisation_energy_hse06_eV": 8.93, "electron_affinity_hse06_eV": 1.94, "gap_at_face_eV": 5.29, "filled_surface_states_above_valence_top_eV": 0.3, "empty_surface_states_below_conduction_bottom_eV": 0.18, "tensile_surface_stress_averaged_over_directions_N_per_m": 0.6, "outer_atoms_move_out_from_slab_middle_A": {"H": 0.04}}, "ground_state": {"method": "r²SCAN+rVV10", "program": "dft", "energy_above_hull_meV_per_atom": 9, "magnetic_order": "none"}, "notes_on_the_results": {"notes": ["Another cut of this face gives 0.27 J/m²."]}, "run_times": {"this_property": ["The learned potential PET-OMat, first guess at the structure, which DFT may not use (32 atoms): 18 s on 4 vCPUs (Intel Xeon).", "The learned potential PET-OMat, screening and relaxations of candidate slabs, 4 runs: from 4.9 min (at most 200 atoms, 1 face) to 22 min (at most 128 atoms, 17 faces) on 16 vCPUs, summing to 38 min.", "r²SCAN+rVV10 relaxation in a fixed cell, 8 runs (cell with vacuum): from 42 s (64 atoms, 9 k-points, 9 steps) to 2.5 min (192 atoms, 6 k-points, 10 steps) on 16 vCPUs, summing to 9.2 min.", "r²SCAN+rVV10 single point, 15 runs: from 5 s (32 atoms, 36 k-points) to 62 s (192 atoms, 6 k-points, cell with vacuum) on 16 vCPUs (AMD EPYC), summing to 5.1 min.", "r²SCAN+rVV10 single point with band energies, 5 runs: from 6 s (32 atoms, 3×3×3 k-mesh, bands at 1 k-point) to 2.5 min (192 atoms, 6 k-points, bands at 17 k-points, cell with vacuum) on 16 vCPUs (AMD EPYC), summing to 5.3 min.", "HSE06 single point with band energies (32 atoms, 3×3×3 k-mesh, bands at 3 k-points): 33 s on 16 vCPUs (AMD EPYC).", "HSE06 single point, 4 runs (cell with vacuum): from 28 s (64 atoms, 4 k-points) to 4.3 min (128 atoms, 2 k-points) on 16 vCPUs (AMD EPYC), summing to 7.5 min.", "Together these used 18 vCPU-hours.", "These runs were for 4 cuts of its faces together."]}}